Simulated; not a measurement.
{"formula": "Zn2AuGaTe4", "space_group": "I-42m", "property": "second-order optical susceptibility", "method": {"name": "r²SCAN perturbation theory to third order, for the electrons at low frequency with the ions held, on the structure from r²SCAN+rVV10", "program": "The DFT code, with our own scripts for the figures over directions", "known_error": "In our tests on CdTe, ZnGeP₂, GaAs and ZnO, whose gaps in r²SCAN are under 1.5 eV, the largest entries were 1.2, 1.2, 1.35 and 3.2 times those measured with infrared light (ZnO's by Zu et al., arXiv:2304.14532), and a smaller entry was far rougher."}, "notes": ["The response has local fields but no excitons, and keeps r²SCAN's own gap, which is about 0.9 eV on its k-mesh, though a mesh can miss the band edges.", "d is half of χ⁽²⁾, in Voigt's notation with x, y and z along a, b and c. Symmetry, and Kleinman's at low frequency, gives the entries that aren't listed, and all change sign in the inverted crystal.", "A powder's d is Kurtz and Perry's root mean square over orientations, which ignores phase matching. The largest d is a size, without its sign.", "A direction in square brackets is a lattice vector's.", "The values leave out spin–orbit coupling.", "The remaining notes are on the crystal's structure and ground state.", "Without spin–orbit coupling, a narrow gap in r²SCAN+rVV10 of a compound of Sb, Te, Hg or Tl can be too wide as well as too narrow.", "With spin–orbit coupling a gap in r²SCAN+rVV10 is usually too narrow, so it needn't be nearer the real one than the gap without."], "values": {"powder_d_pm_per_V": 121, "largest_d_with_pump_and_harmonic_polarised_alike_pm_per_V": 165, "light_polarised_for_that_d": "along [221]", "d_pm_per_V": {"d14": 143}, "refractive_indices_for_light_polarised": {"across c": 3.235, "along c": 3.189}, "miller_ratio_pm_per_V": 0.147}, "structure": {"cell": {"a": 6.161, "c": 12.129}, "sites": [["Au", "2a", 0, 0, 0], ["Zn", "4d", 0, 0.5, 0.25], ["Ga", "2b", 0, 0, 0.5], ["Te", "8i", 0.2562, 0.2562, 0.1274]], "relaxed_in": "r²SCAN+rVV10", "starting_structure": "a guess, made by putting other elements into a known structure and scaling its cell"}, "ground_state": {"method": "r²SCAN+rVV10", "program": "dft", "energy_above_hull_meV_per_atom": 32, "magnetic_order": "none"}, "notes_on_the_results": {"notes": ["Miller's ratio is the powder's d over the cube of the mean linear susceptibility. The run bounds its own numerical error at 0.07 pm/V in an entry of d."]}, "run_times": {"this_property": ["r²SCAN DFPT Raman tensors and χ⁽²⁾ with their ground state (8 atoms, 4×4×4 k-mesh, 7×7×7 k-mesh for the density and further k-points of its own for the field's response): 7.4 min on 16 vCPUs (AMD EPYC)."]}}